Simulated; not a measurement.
{"formula": "FeBr2", "space_group": "C2/m", "property": "electronic permittivity and Born charges", "method": {"name": "HSE06 perturbation theory, with the ions held, on the structure from r²SCAN+U+rVV10 (U = 2.5 eV on Fe), in its magnetic order", "program": "dft", "known_error": "In our tests of HSE06 on 15 magnetic insulators, beside four in which it gave no value or didn't finish, the electronic permittivity was typically 6% from the measured one, and no crystal's mean error was much over 10%, except in two compounds of Eu, whose values were 20 and 51% too high, but no tested crystal was made of layers or chains."}, "notes": ["The indices and the reflectance, at normal incidence, hold well below the gap and above the vibrations, and the polarisability is by Clausius and Mossotti's relation. A single permittivity is a mean over directions, and the single index and the reflectance follow from the mean electronic permittivity. The principal indices are listed lowest first, and the birefringence is their spread.", "Tensors have x along a and y in the plane of a and b, and a Born tensor is that of the atom at its site's listed position, with a row for each direction of the field.", "The structure's stability wasn't tested in HSE06.", "The remaining notes are on the crystal's structure and ground state.", "In our tests on five chlorides and bromides, the gap in r²SCAN with a U was up to 1.5 eV too narrow.", "r²SCAN+U+rVV10 can choose the wrong magnetic order, or give one to a crystal that really has none.", "With a U, an order of the d orbitals can distort a crystal far more than it really does."], "values": {"electronic_permittivity": 3.93, "refractive_index": 1.98, "principal_refractive_indices": [1.842, 2.029, 2.067], "birefringence": 0.225, "reflectance_below_the_gap": 0.108, "electronic_polarisability_Å3_per_formula_unit": 9.02, "electronic_permittivity_tensor": [[4.12, 0, 0.02], [0, 4.27, 0], [0.02, 0, 3.39]], "born_charges_e": [{"site": "Fe", "mean": 2.16, "tensor": [[2.4, 0, 0.07], [0, 2.7, 0], [0.04, 0, 1.37]]}, {"site": "Br", "mean": -1.08, "tensor": [[-1.2, 0, -0.03], [0, -1.35, 0], [-0.02, 0, -0.69]]}]}, "structure": {"cell": {"a": 6.598, "b": 3.729, "c": 6.219, "beta": 90.11}, "sites": [["Fe", "2a", 0, 0, 0], ["Br", "4i", 0.3339, 0, 0.7597]], "relaxed_in": "r²SCAN+U+rVV10 (U = 2.5 eV on Fe)", "starting_structure": "a measured one from the Crystallography Open Database"}, "ground_state": {"method": "r²SCAN+U+rVV10", "program": "dft", "energy_above_hull_meV_per_atom": 0, "magnetic_order": "antiferromagnetic"}, "notes_on_the_results": {"notes": ["Light that passes straight through the layers has indices of 2.029 and 2.067, which differ by 0.038.", "The remaining notes are on the crystal's structure and ground state.", "The crystal's relaxation began in space group P-3m1 with 3 atoms in the primitive cell, and didn't keep that symmetry."]}, "run_times": {"this_property": ["HSE06 single point (6 atoms, 30 k-points, spin-polarised): 79 s on 16 vCPUs (AMD EPYC).", "HSE06 DFPT permittivity and Born charges with their ground state (6 atoms, 30 k-points, further k-points of its own for the field's response, spin-polarised): 2.7 min on 16 vCPUs (AMD EPYC).", "Together these used 65 vCPU-minutes."]}}